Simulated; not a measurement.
{"formula": "AgNi2I6", "space_group": "P-31m", "property": "magnetic ground state among collinear orders", "method": {"name": "r²SCAN+U+rVV10 (U = 2.4 eV on Ni)", "program": "dft", "known_error": "On oxides and halides with a U in our tests, it told rightly whether a magnet has a net moment or is an antiferromagnet in 158 of 184, missed measured ordered moments by 0.3 μB on average, and gave an order to 10 of 11 that really have none. Its competing phases and elements may have used any of our builds. Put on one zero, their energies agreed within 0.13 meV per atom in nine of ten, but about one magnetic run in fifty ended in another state."}, "notes": ["The moments are spins alone, and a site's is that within a sphere whose radius is about 0.4 of its atom's shortest bond.", "The values with spin–orbit coupling rest on a further run, with no atom moved and the spins started along c. All the others leave it out."], "caution": "Some of these results are doubtful; see the notes after them.", "values": {"magnetic_order": "antiferromagnetic", "kind_of_order_is_decided_in_this_method": true, "net_moment_μB_per_formula_unit": 0.0, "site_moments_μB": {"Ni": [1.52, -1.52], "I": [0.08, -0.08]}, "with_spin_orbit": {"sizes_of_spin_moments_μB": {"Ni": 1.51}}, "without_it_on_the_same_k_points": {"sizes_of_spin_moments_μB": {"Ni": 1.52}}, "list_of_orders": [{"order": "the ground state's order (spins opposed in none of the Ni–Ni pairs at 4.02 Å and all at 6.59 Å)", "energy_meV_per_magnetic_atom": -2.3}, {"order": "parallel spins", "energy_meV_per_magnetic_atom": 0}, {"order": "spins opposed in 1/3 of the Ni–Ni pairs at 4.02 Å and none at 6.59 Å", "energy_meV_per_magnetic_atom": 2.3}, {"order": "spins opposed in 2/3 of the Ni–Ni pairs at 4.02 Å and all at 6.59 Å", "energy_meV_per_magnetic_atom": 3.0}, {"order": "spins opposed in all of the Ni–Ni pairs at 4.02 Å and all at 6.59 Å", "energy_meV_per_magnetic_atom": 11.7}]}, "structure": {"cell": {"a": 6.959, "c": 6.593}, "sites": [["Ag", "1a", 0, 0, 0], ["Ni", "2c", "1/3", "2/3", 0], ["I", "6k", 0.3509, 0, 0.2414]], "relaxed_in": "r²SCAN+U+rVV10 (U = 2.4 eV on Ni)", "starting_structure": "a calculated one from the Alexandria database"}, "ground_state": {"method": "r²SCAN+U+rVV10", "program": "dft", "energy_above_hull_meV_per_atom": 35}, "notes_on_the_results": {"notes": ["By their coarse meshes of k-points, the list's energies can be several meV off.", "Spins are parallel out to 4.02 Å, and opposed in all of the Ni–Ni pairs at 6.59 Å and in none at 6.96 Å. The spins form alternating (001) layers, 6.6 Å apart.", "This is the lowest state found from 19 collinear starts. The list's distances and energies, per Ni, are from rougher runs with fewer k-points, on the structure relaxed from parallel spins. With the two compared states relaxed and with the full k-points, this state lies 4.5 meV per Ni below parallel spins. The list leaves out further states, from +3.7 up.", "The electrons with a U may settle in several states, and this is the lowest that a search found in this cell.", "The crystal comes out as a metal with its U, which suits insulators: a U favours moments, and an order of charges or orbitals that would open a gap can be missed."]}}